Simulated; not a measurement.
{"formula": "Li2MgTeSe4", "space_group": "Imma", "property": "effective masses", "method": {"name": "r²SCAN without spin–orbit coupling or phonons, as the bare bands' conductivity masses, averaged over each edge's carriers at 300 K", "program": "The DFT code and BoltzTraP2 26.3.1", "known_error": "In our tests against HSE06 with spin–orbit coupling, r²SCAN's mean masses were 8% off for the electrons of 12 semiconductors and 13% off for the holes of nine, which were mostly too light."}, "notes": ["A carrier's mass is the harmonic mean over directions.", "The distance to the next band is the least at one k-point, among the states within 0.1 eV of the edge.", "Spin–orbit coupling on its heavy atoms can change the masses markedly.", "Coordinates of k are in the reciprocal axes of the conventional cell."], "caution": "The crystal's structure or ground state is in some doubt; see the notes after the results.", "values": {"electron_mass_mₑ": 0.23, "electron_masses_by_direction_mₑ": {"along b": 0.15, "along c": 0.3, "along a": 0.39}, "electron_density_of_states_mass_mₑ": 0.4, "effective_density_of_conduction_states_at_300_K_per_cm3": 6.3e+18, "conduction_bottom_at": "zone-boundary point k = (0.5, 0, 0.5)", "distance_to_the_next_conduction_band_eV": 0.57, "hole_mass_mₑ": 0.43, "hole_masses_by_direction_mₑ": {"along c": 0.19, "along b": 1.1, "along a": 1.2}, "hole_density_of_states_mass_mₑ": 0.81, "effective_density_of_valence_states_at_300_K_per_cm3": 1.8e+19, "valence_top_at": "zone-boundary point k = (0, 0, 1)", "distance_to_the_next_valence_band_eV": 0.25}, "structure": {"cell": {"a": 7.87, "b": 7.89, "c": 11.129}, "sites": [["Li", "4a", 0, 0, 0], ["Li", "4c", 0.25, 0.25, 0.25], ["Mg", "4d", 0.25, 0.25, 0.75], ["Te", "4b", 0, 0, 0.5], ["Se", "8h", 0, 0.0074, 0.7499], ["Se", "8i", 0.2472, 0.25, -0.0008]], "relaxed_in": "r²SCAN", "starting_structure": "a calculated one from the Alexandria database"}, "ground_state": {"method": "r²SCAN", "program": "dft", "energy_above_hull_meV_per_atom": 40, "magnetic_order": "none"}, "notes_on_the_results": {"notes": ["The remaining notes are on the crystal's structure and ground state.", "Without spin–orbit coupling, a narrow gap in r²SCAN of a compound of Sb, Te, Hg or Tl can be too wide as well as too narrow."]}, "run_times": {"this_property": ["r²SCAN single point with band energies, 6 runs (16 atoms, 4×4×4 k-mesh): from 13 s (bands at 33 k-points) to 37 s (bands at 320 k-points) on 16 vCPUs (Intel Xeon), summing to 2.8 min.", "r²SCAN single point with band energies (16 atoms, 4×4×4 k-mesh, bands at 1 k-point): 12 s on 4 vCPUs (AMD EPYC).", "BoltzTraP2, band interpolation and Boltzmann transport (16 atoms, 4 bands, 703 irreducible k-points): 12 s on 4 vCPUs (AMD EPYC).", "Together these used 46 vCPU-minutes."]}}